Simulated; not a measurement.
{"formula": "Fe2B7", "space_group": "Pbam", "property": "a calculation that gave no result", "of": {"calculation": "a search for hops in a learned potential", "settings": {"ion": "B", "by": "interstitial"}}, "method": {"name": "a search for hops in a learned potential, for the crystal as relaxed in r²SCAN", "program": "UPET 0.3.1, and the DFT code"}, "notes": ["The remaining notes are on the crystal's structure and ground state.", "The measured crystal that matches it was made under high pressure, and may be only metastable at normal pressure.", "r²SCAN puts the magnetic metals Cr, Fe and Co too low in energy beside many of their compounds, so one that has been made can seem unstable, most of all where that element is among its competing phases.", "r²SCAN can give a metal moments that are too large, or that the real one lacks, and can choose the wrong order."], "caution": "The crystal's structure or ground state is in some doubt; see the notes after the results.", "structure": {"cell": {"a": 10.579, "b": 16.985, "c": 2.867}, "sites": [["Fe", "4g", 0.0319, 0.2216, 0], ["Fe", "4g", 0.11, 0.9667, 0], ["Fe", "4h", 0.1784, 0.6215, 0.5], ["Fe", "4h", 0.2336, 0.3843, 0.5], ["B", "4g", 0.0573, 0.5537, 0], ["B", "4g", 0.1004, 0.4451, 0], ["B", "4g", 0.1383, 0.838, 0], ["B", "4g", 0.1444, 0.7195, 0], ["B", "4g", 0.2078, 0.1792, 0], ["B", "4g", 0.2125, 0.2884, 0], ["B", "4g", 0.2116, 0.5223, 0], ["B", "4h", 0.0254, 0.3992, 0.5], ["B", "4h", 0.0375, 0.0478, 0.5], ["B", "4h", 0.0445, 0.7008, 0.5], ["B", "4h", 0.0533, 0.8685, 0.5], ["B", "4h", 0.1082, 0.302, 0.5], ["B", "4h", 0.124, 0.1404, 0.5], ["B", "4h", 0.194, 0.0367, 0.5]], "relaxed_in": "r²SCAN", "starting_structure": "a measured one from the Crystallography Open Database"}, "ground_state": {"method": "r²SCAN", "program": "dft", "energy_above_hull_meV_per_atom": 15, "magnetic_order": "antiferromagnetic", "kind_of_order_is_decided_in_this_method": false}, "notes_on_the_results": {"notes": ["No barrier is given for interstitial B, since the search in the learned potential failed to reach the saddle of a hop that may decide the barrier. So DFT had no sound path to calculate. The search ran in the learned potential PET-OMat, in a supercell of 216 atoms that repeats every 8.6 Å, with the crystal's lattice held. The interstitial and its saddles were then relaxed again in a cell of 432 atoms (13.6 Å), whose energies are given. The interstitial can rest in several forms. Form A is at (0.22, 0.42, 0.00), with 2 B at 1.61 to 1.82 Å and 3 Fe at 1.89 Å. Form B, which is 0.18 eV higher, is at (0.28, 0.33, 0.50), with 6 B at 1.69 to 1.86 Å and 1 Fe at 1.89 Å. Form C, which is 0.29 eV higher, is at (0.48, 0.32, 0.50), with 2 B at 1.60 to 1.73 Å, 2 more B at 1.90 Å and 2 Fe at 1.91 Å. Form D, which is 0.38 eV higher, is at (0.21, 0.47, 0.50), with 5 B at 1.69 to 1.88 Å and 1 Fe at 1.83 Å. Form F, which is 0.49 eV higher, is at (0.22, 0.37, 0.09), with 4 B at 1.66 to 1.86 Å and 2 Fe at 1.82 to 1.91 Å. Form H, which is 0.60 eV higher, is at (0.18, 0.08, 0.09), with 6 B at 1.73 to 1.95 Å and 3 Fe at 2.06 to 2.29 Å. Form E is 0.55 eV higher and G is 0.63 eV higher. Energies are counted from the interstitial's lowest form. The interstitial's lowest hops are one from form A to form F, of 0.90 Å, with its saddle at 0.59 eV; one from form D to form F, of 1.98 Å, at 0.75 eV; one from form F to form F, of 2.87 Å along c, at 0.75 eV; one from form A to form D, of 1.60 Å, at 0.76 eV; one from form A to form F, of 2.75 Å, at 0.76 eV. Of 160 candidate hops, 44 were followed to a saddle. The search dropped 21 of the 160 beforehand, for lying over about 5 eV halfway or for sliding to another resting place. As the potential relaxes them, without DFT, the hops that it followed to a saddle cross the crystal along c at 0.75 eV, which is at best an upper limit. That figure doesn't count as a value. As the potential relaxes it, a form of the interstitial has equivalent places 0.5 Å apart, which the search counts as one. No saddle was sought for the step between them, so if the path needs that step, the barrier may be higher. Halfway along, and roughly relaxed by the potential in the smaller cell, one hop whose saddle wasn't reached lies at 0.94 eV. The search broke down there, so that is no result. Its band had its highest image at 1.81 eV when given up, which is no result either. Every barrier, place, length and energy here, but the perfect crystal's, comes from structures that the learned potential relaxed and DFT didn't. Fixed settings of the search for hops, unless a run says otherwise: BFGS relaxes the defect's forms to 0.015 eV/Å or for 150 steps, whichever comes first. Each hop is first relaxed halfway along, in up to 5 of the roomiest ways past the atoms in between. Only hops that may bear on a barrier, and a few more, get a band, by one of those ways. Another way gets one only if its middle lies below that band's top, so a lower way can be missed. A band starts with 5 to 9 images between its ends, and has springs of 1 eV/Å² and the improved tangent. FIRE moves it to 0.3 eV/Å or for 25 steps, and then, with its top image climbing and looser limits for the others, to 0.04 eV/Å or for 80 steps. A band that passes a resting place is split there. A top image that hasn't settled is then moved on its own, by BFGS. A hop is given up if its ends relax to other places, if over 0.12 eV/Å is left on its top image, or if an atom jumps over 2.2 Å between images. In a larger cell BFGS relaxes each form and saddle to 0.01 eV/Å or for 110 steps, with a saddle kept from moving along its unstable mode, or along its band if none is found. It counts as lost there if its fastest atom's distance to one of its 4 nearest neighbours changes by over 0.3 Å. Any band still running 120 minutes into the search is stopped, and so is any relaxation at 180 minutes. Fixed settings of the denser bands in PET-OMat: up to 12 hops that still have no saddle, and may decide the easiest path or the barrier that was asked for, get such bands from two starts, and keep the lower. Those have 7 to 35 images between their ends, whatever number the run has set, and springs of 5 eV/Å². FIRE moves them whole for up to 250 steps, and only then do their top images climb, by BFGS. They are given up 220 minutes into the search, and in this potential the search's other two limits on time are 180 minutes longer than usual. Within one search, any second potential only recalculates the energies, with no atom moved, and its figures aren't given here.", "The remaining notes are on the crystal's structure and ground state.", "The magnetic order is undecided, since the lowest states are too close to rank with confidence.", "Against the structure on which the magnetic orders were first compared, the lowest one's relaxation shifts atoms by up to 0.10 Å."]}, "run_times": {"this_calculation": ["The learned potential PET-OMat, relaxations and nudged elastic bands for an interstitial's hops, then single points of the smaller cell in MACE-MPA-0 (217 atoms, at least 44 paths, minima and saddles relaxed again with 433 atoms): 5.4 h on 16 vCPUs (Intel Xeon)."]}}